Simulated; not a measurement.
{"title": "The residual resistivity of Mo (bcc) with Sn on sites of Mo, 12.0 for each 100 of all its sites", "composition, at.%": {"Mo": 88.0, "Sn": 12.0}, "the perfect crystal": "Mo (bcc), Im-3m (229)", "series": ["The residual resistivity of Mo (bcc) with Sn on sites of Mo", "The residual resistivity of Mo (bcc) with defects, about 12 for each 100 of all the crystal's sites", "The residual resistivity of metals with Sn on sites of the host, about 12 for each 100 of all the crystal's sites"], "method": "The Kubo–Greenwood formula, summed by our own script on the levels and velocities of plane-wave PAW DFT in VASP 6.6.1, in r²SCAN, PBEsol and LDA, all on structures that PBEsol relaxed at 400 eV on 2×2×2 k-points. Each method has one self-consistent run on each cell, on 8 other inequivalent k-points, at 400 eV, with a Gaussian smearing of 0.1 eV and the PBE PAW datasets Mo and Sn. The runs have no spin, and no moments were tried. A periodic cell conducts perfectly by itself, so each one's conductivity, as a mean over directions, was summed with an added scattering rate η of 0.1 to 0.5 eV (a Lorentzian's half width), and fitted to 1/(ρ + aη) + cη. The result is the cells' mean ρ, and the extrapolation is our own. The atoms are at rest, so it leaves out phonons, as well as grain boundaries, surfaces, spin–orbit coupling and localisation beyond the cell.", "structures found by": "Three supercells of different shapes each had 200 Mo sites. In each, 24 random Mo atoms were replaced by Sn. Each cell was shaken and relaxed on the learned potential PET-MAD, and PBEsol then relaxed its atoms and its cell. The disorder is frozen in, and wasn't annealed. We didn't calculate whether the crystal would hold so much, or would hold it in this form, so a real film may instead have other defects, clusters or a second phase.", "our tests": "We compared about 680 of our results with about 3 defects for each 100 sites, in PBEsol, with the dilute limit by another method and program, which they needn't match exactly. In hosts with ample carriers, about 530 defects with no spin gave a median of 0.99 times that limit, with four fifths between 0.78 and 1.22 times, and all between 0.3 and 2.5. Another 70 weak scatterers, whose limit is under 5 µΩ·cm, gave 0.8 to 2.3 times, and 34 that were run with spin 0.2 to 1.9. In semimetals and other hosts with few carriers, 46 gave 0.1 to 3.3 times. That leaves out the cases that we call unresolved and ten whose guests lay in another place, and no larger amount was compared. The functionals share these errors, so their spread is no bound on them.", "lab check": "This method narrowly passed its lab check on crystals. r²SCAN (or PBEsol, for three with moments) was off by a factor of 1.32 on average, where our limit for passing is 1.35, against the measured residual resistivities of 21 crystals with 2 to 26% of vacancies or solutes. It gave 0.6 to 1.3 times the measured value, but 3.5 times for one nitride whose perfect crystal is unstable. It put in the right order all ten pairs that differ only in amount, and whose measured values differ by over 20%. None had interstitials or exchanged atoms, and none was of NiAl, TiN, Ru, Mo, Rh or Ir.", "results": {"r²SCAN": {"the residual resistivity, in µΩ·cm": 104, "the same from each cell alone, µΩ·cm": [113, 104, 94.4], "the same from η of 0.2 to 0.6 eV, µΩ·cm": 106, "the same for the perfect crystal, which should give zero, µΩ·cm": 0.1, "states at the Fermi level, per eV and atom": 0.55, "the perfect crystal's states there": 0.52}, "PBEsol": {"the residual resistivity, in µΩ·cm": 98.7, "the same from each cell alone, µΩ·cm": [108, 97.8, 90.6], "the same from η of 0.2 to 0.6 eV, µΩ·cm": 101, "the same for the perfect crystal, which should give zero, µΩ·cm": 0.1, "states at the Fermi level, per eV and atom": 0.59, "the perfect crystal's states there": 0.57}, "LDA": {"the residual resistivity, in µΩ·cm": 96.9, "the same from each cell alone, µΩ·cm": [106, 95.7, 88.9], "the same from η of 0.2 to 0.6 eV, µΩ·cm": 98.8, "the same for the perfect crystal, which should give zero, µΩ·cm": 0.1, "states at the Fermi level, per eV and atom": 0.6, "the perfect crystal's states there": 0.57}}, "the methods' range, as % of their mean": 7, "the resistivity over the number of defects for each 100 of all the sites, µΩ·cm": {"r²SCAN": 8.7, "PBEsol": 8.2, "LDA": 8.1}, "each element's rough share of the states at the Fermi level within the atoms' spheres, in r²SCAN, %": {"Mo": 96, "Sn": 4}, "the relaxed cells, in PBEsol": {"density, g/cm³": 10.4, "the perfect crystal's density, g/cm³": 10.5, "swelling over the perfect crystal with as many sites, % by volume (unsure by 0.5 points or more)": 3.5, "the largest principal strain of any cell against the perfect crystal, at equal volumes, % (unsure by up to 2 points)": 0.2, "rms move of the atoms from their sites, Å": 0.08, "shortest and typical distance from an atom of the first element to the nearest of the second, Å": {"Sn–Sn": [2.83, 3.07], "Sn–Mo": [2.68, 2.74], "Mo–Mo": [2.54, 2.64]}}, "the first cell": {"vectors, Å": [[-3.169, -6.309, -12.64], [3.163, -12.61, 6.317], [-14.204, -1.575, 4.725]], "atoms, Å": [["Mo", -9.48, -18.93, -3.18], ["Mo", -7.77, -17.39, -4.71], ["Mo", -6.37, -15.81, -6.27], ["Mo", -6.32, -18.93, -3.18], ["Mo", -4.7, -17.35, -4.72], ["Mo", -3.21, -15.84, -6.23], ["Mo", -1.58, -17.34, -4.71], ["Mo", -14.22, -14.19, -4.71], ["Mo", -14.25, -17.3, -1.53], ["Mo", -12.55, -15.8, -3.19], ["Mo", -11.04, -14.13, -4.68], ["Mo", -9.5, -12.61, -6.35], ["Mo", -7.79, -11.02, -7.9], ["Mo", -6.34, -9.44, -9.46], ["Mo", -4.77, -7.87, -11.08], ["Mo", -10.99, -17.35, -1.5], ["Mo", -7.8, -14.11, -4.72], ["Mo", -6.35, -12.56, -6.28], ["Mo", -4.75, -11.04, -7.88], ["Mo", -3.25, -9.49, -9.52], ["Mo", -7.82, -17.38, -1.54], ["Mo", -6.32, -15.77, -3.13], ["Mo", -4.75, -14.19, -4.74], ["Mo", -3.21, -12.56, -6.25], ["Mo", -1.62, -11.0, -7.95], ["Mo", -4.73, -17.33, -1.59], ["Mo", -3.2, -15.77, -3.13], ["Mo", -1.65, -14.24, -4.76], ["Mo", -0.08, -15.69, -3.11], ["Mo", -15.78, -9.44, -6.31], ["Mo", -14.14, -7.95, -7.88], ["Mo", -14.24, -11.01, -4.76], ["Mo", -12.6, -9.47, -6.33], ["Mo", -11.09, -7.82, -7.94], ["Mo", -12.56, -12.59, -3.23], ["Mo", -11.03, -11.01, -4.65], ["Mo", -7.84, -7.82, -7.94], ["Mo", -6.36, -6.29, -9.48], ["Mo", -12.53, -15.83, 0.01], ["Mo", -11.08, -14.15, -1.54], ["Mo", -9.43, -12.62, -3.14], ["Mo", -7.86, -11.05, -4.69], ["Mo", -6.36, -9.45, -6.31], ["Mo", -4.75, -7.9, -7.93], ["Mo", -3.31, -6.3, -9.44], ["Mo", -11.0, -17.3, 1.63], ["Mo", -9.42, -15.76, -0.03], ["Mo", -7.83, -14.13, -1.54], ["Mo", -6.29, -12.61, -3.15], ["Mo", -4.76, -11.04, -4.73], ["Mo", -3.27, -9.49, -6.29], ["Mo", -7.91, -17.37, 1.53], ["Mo", -6.28, -15.78, 0.0], ["Mo", -4.74, -14.19, -1.62], ["Mo", -3.19, -12.59, -3.13], ["Mo", -1.68, -11.01, -4.75], ["Mo", -3.16, -15.79, -0.03], ["Mo", -1.68, -14.26, -1.58], ["Mo", -0.03, -15.73, -0.01], ["Mo", -14.11, -7.89, -4.73], ["Mo", -12.64, -6.33, -6.34], ["Mo", -14.23, -11.15, -1.62], ["Mo", -12.58, -9.48, -3.18], ["Mo", -11.07, -7.84, -4.73], ["Mo", -9.5, -6.33, -6.33], ["Mo", -12.51, -12.54, -0.01], ["Mo", -10.96, -11.09, -1.63], ["Mo", -9.45, -9.44, -3.2], ["Mo", -7.86, -7.85, -4.7], ["Mo", -6.34, -6.3, -6.35], ["Mo", -4.78, -4.74, -7.91], ["Mo", -12.53, -15.82, 3.17], ["Mo", -11.05, -14.22, 1.56], ["Mo", -9.43, -12.61, 0.0], ["Mo", -7.87, -11.03, -1.58], ["Mo", -6.32, -9.47, -3.15], ["Mo", -4.78, -7.93, -4.81], ["Mo", -3.24, -6.24, -6.28], ["Mo", -9.42, -15.75, 3.12], ["Mo", -7.94, -14.16, 1.53], ["Mo", -6.31, -12.61, -0.02], ["Mo", -4.75, -11.06, -1.6], ["Mo", -3.19, -9.45, -3.17], ["Mo", -1.55, -7.96, -4.79], ["Mo", -4.75, -14.19, 1.44], ["Mo", -3.18, -12.6, 0.01], ["Mo", -1.67, -10.99, -1.6], ["Mo", -0.09, -9.55, -3.14], ["Mo", -1.57, -14.29, 1.57], ["Mo", 1.64, -14.21, 1.63], ["Mo", -15.84, -6.26, -3.25], ["Mo", -12.55, -6.24, -3.2], ["Mo", -10.97, -7.87, -1.65], ["Mo", -9.42, -6.29, -3.15], ["Mo", -7.87, -4.78, -4.8], ["Mo", -12.56, -12.58, 3.11], ["Mo", -10.94, -11.11, 1.57], ["Mo", -9.44, -9.47, -0.07], ["Mo", -7.89, -7.89, -1.6], ["Mo", -6.3, -6.3, -3.18], ["Mo", -4.8, -4.72, -4.8], ["Mo", -11.07, -14.21, 4.7], ["Mo", -9.4, -12.64, 3.12], ["Mo", -7.87, -11.06, 1.55], ["Mo", -6.33, -9.48, -0.02], ["Mo", -4.8, -7.96, -1.6], ["Mo", -1.6, -4.62, -4.78], ["Mo", -9.46, -15.75, 6.28], ["Mo", -8.0, -14.22, 4.72], ["Mo", -6.28, -12.61, 3.14], ["Mo", -4.78, -11.03, 1.5], ["Mo", -3.18, -9.45, -0.03], ["Mo", -1.49, -7.92, -1.58], ["Mo", -4.64, -14.28, 4.79], ["Mo", -1.6, -10.96, 1.55], ["Mo", -0.06, -9.51, 0.03], ["Mo", -1.5, -14.2, 4.8], ["Mo", -0.07, -12.62, 3.11], ["Mo", -12.59, -12.61, 6.39], ["Mo", -14.21, -4.71, -1.59], ["Mo", -14.32, -7.82, 1.52], ["Mo", -12.58, -6.23, 0.02], ["Mo", -11.08, -4.77, -1.57], ["Mo", -11.08, -7.87, 1.45], ["Mo", -9.44, -6.3, 0.01], ["Mo", -7.86, -4.8, -1.58], ["Mo", -6.35, -3.16, -3.17], ["Mo", -9.43, -9.41, 3.09], ["Mo", -7.87, -7.97, 1.46], ["Mo", -6.3, -6.32, -0.01], ["Mo", -4.82, -4.67, -1.6], ["Mo", -3.23, -3.22, -3.2], ["Mo", -11.06, -14.2, 7.8], ["Mo", -9.38, -12.65, 6.37], ["Mo", -7.95, -11.05, 4.64], ["Mo", -6.31, -9.46, 3.16], ["Mo", -4.74, -7.99, 1.57], ["Mo", -1.5, -4.64, -1.57], ["Mo", -7.87, -14.3, 7.91], ["Mo", -4.72, -11.01, 4.68], ["Mo", -3.21, -9.53, 3.11], ["Mo", -1.53, -7.9, 1.61], ["Mo", -0.09, -6.27, 0.02], ["Mo", -3.16, -12.62, 6.32], ["Mo", -1.52, -11.0, 4.77], ["Mo", -0.05, -9.56, 3.1], ["Mo", -0.06, -12.6, 6.36], ["Mo", 1.62, -11.05, 4.78], ["Mo", -14.16, -4.75, 1.54], ["Mo", -12.61, -6.29, 3.16], ["Mo", -11.11, -4.68, 1.51], ["Mo", -9.46, -3.15, -0.03], ["Mo", -12.62, -9.41, 6.37], ["Mo", -11.13, -7.92, 4.79], ["Mo", -7.9, -4.66, 1.47], ["Mo", -6.32, -3.15, 0.0], ["Mo", -11.08, -11.04, 7.79], ["Mo", -9.38, -9.41, 6.34], ["Mo", -7.93, -7.93, 4.66], ["Mo", -4.74, -4.61, 1.57], ["Mo", -3.22, -3.18, 0.06], ["Mo", -7.92, -10.99, 7.85], ["Mo", -4.6, -7.85, 4.74], ["Mo", -3.21, -6.27, 3.1], ["Mo", -1.53, -4.68, 1.62], ["Mo", 0.01, -3.19, 0.05], ["Mo", -0.04, -6.23, 3.09], ["Mo", -12.66, -3.14, 3.16], ["Mo", -12.6, -6.28, 6.31], ["Mo", -11.15, -4.66, 4.71], ["Mo", -9.49, -3.17, 3.14], ["Mo", -7.83, -1.62, 1.64], ["Mo", -7.94, -4.63, 4.67], ["Mo", -6.32, -3.15, 3.17], ["Mo", -4.73, -1.55, 1.59], ["Mo", -3.22, -6.34, -12.57], ["Sn", -1.65, -14.26, -7.94], ["Sn", -12.63, -12.59, -6.32], ["Sn", -12.64, -18.93, 0.07], ["Sn", -9.43, -15.78, -3.12], ["Sn", -14.15, -14.15, -1.59], ["Sn", -9.46, -9.45, -6.34], ["Sn", -1.67, -7.91, -7.92], ["Sn", 0.0, -12.62, -3.15], ["Sn", -6.3, -15.76, 3.14], ["Sn", 0.0, -12.61, 0.03], ["Sn", -14.2, -7.74, -1.62], ["Sn", -12.6, -9.55, -0.05], ["Sn", -3.15, -6.31, -3.21], ["Sn", -3.15, -12.63, 3.15], ["Sn", -12.7, -9.42, 3.12], ["Sn", -10.97, -11.06, 4.78], ["Sn", -3.17, -6.29, 0.03], ["Sn", -6.3, -12.66, 6.31], ["Sn", -9.54, -6.32, 3.08], ["Sn", -6.28, -6.29, 3.14], ["Sn", -1.61, -1.59, -1.59], ["Sn", -9.47, -12.61, 9.46], ["Sn", -6.28, -9.39, 6.27], ["Sn", -1.64, -7.89, 4.73]]}, "run_times": ["relaxations with the learned potential PET-MAD, and not DFT, 4 runs (200 atoms): 29 to 41 s each on 4 vCPUs (AMD EPYC).", "PBEsol relaxation, in VASP, 5 runs (200 atoms): 509 to 3,169 s each on 32 vCPUs (AMD EPYC, Intel Xeon).", "r²SCAN single point with optical matrix elements, in VASP, 6 runs (200 atoms): 2,112 to 3,456 s each on 32 vCPUs (AMD EPYC).", "PBEsol single point with optical matrix elements, in VASP, 6 runs (200 atoms): 1,168 to 2,904 s each on 32 vCPUs (AMD EPYC).", "LDA single point with optical matrix elements, in VASP, 6 runs (200 atoms): 1,130 to 2,623 s each on 32 vCPUs (AMD EPYC, Intel Xeon)."]}